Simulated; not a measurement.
{"formula": "PbBr2", "space_group": "Pnma", "property": "orbital make-up of the electronic states", "method": {"name": "r²SCAN+rVV10, with Löwdin's projections of the states", "program": "our DFT code", "known_error": "In our tests on 61 crystals, our DFT code and VASP agreed within 0.05 eV on a centre and 1 point on a share nine times in ten, but another choice of orbitals often changes a share by 10 to 60% of itself, and typically moves a centre by 0.1 eV, or by 0.3 for an early metal's d and 0.7 for a metal's p."}, "notes": ["Our DFT code projects the states on free atoms' orbitals, made orthogonal by Löwdin's method, and our own script averages over energy, so counts and shares are approximate.", "A shell's centre is the mean energy of the middle 80% of its filled states, over all its element's atoms, and its marks are the means around their 10% and 90% points. Its count includes its share of the bonds, so a formally empty shell has one too.", "Energies are from the valence-band top, and states are counted down to −17 eV. A shell may have gaps between its marks, so its centre is a mean and needn't be a level. Weight in a distant band can pull a mark far out, and the centre too.", "The shares of the highest filled and the lowest empty state are means over any states that are degenerate with them. Those within 0.3 eV can differ, since a flatter band nearby can outweigh that state.", "The rest of the states lies in shells that aren't named, such as most elements' outer s, or in no orbital, as between the atoms.", "These states are calculated without spin–orbit coupling, which would split Br 4p and Pb 6p.", "The remaining notes are on the crystal's structure and ground state.", "Without spin–orbit coupling, the gap in r²SCAN+rVV10 of a halide of Tl or Pb is typically about 10% too narrow.", "With spin–orbit coupling a gap in r²SCAN+rVV10 is usually too narrow, so it needn't be nearer the real one than the gap without."], "values": {"filled_shells": {"Pb 6s": {"electrons_per_atom": 2.0, "centre_eV": -6.31, "lower_mark_eV": -7.3, "upper_mark_eV": -0.9}, "Pb 6p": {"electrons_per_atom": 1.4, "centre_eV": null, "lower_mark_eV": null, "upper_mark_eV": -1.0}, "Br 4p": {"electrons_per_atom": 5.4, "centre_eV": -1.39, "lower_mark_eV": -3.2, "upper_mark_eV": -0.3}}, "shares_within_0.3_eV_of_the_valence_band_top_percent": {"Br 4p": 90, "Pb 6s": 7, "Pb 6p": 1, "the rest": 1}, "shares_within_0.3_eV_of_the_conduction_band_bottom_percent": {"Pb 6p": 78, "Br 4p": 10, "Pb 6s": 1, "the rest": 11}, "shares_of_the_highest_filled_state_percent": {"Br 4p": 94, "Pb 6s": 5, "Pb 6p": 1, "the rest": 1}, "shares_of_the_lowest_empty_state_percent": {"Pb 6p": 78, "Br 4p": 9, "Pb 6s": 1, "the rest": 13}}, "structure": {"cell": {"a": 8.005, "b": 4.725, "c": 9.581}, "sites": [["Pb", "4c", 0.2344, 0.25, 0.0896], ["Br", "4c", 0.0172, 0.25, 0.8384], ["Br", "4c", 0.1419, 0.25, 0.4206]], "relaxed_in": "r²SCAN+rVV10", "starting_structure": "a calculated one from the Materials Project"}, "ground_state": {"method": "r²SCAN+rVV10", "program": "our DFT code", "energy_above_hull_meV_per_atom": 0, "magnetic_order": "none"}, "notes_on_the_results": {"notes": ["Part of Pb 6p lies far down, among the s bands, which pull its lower mark down to −13.8 eV, and can pull its centre too, which comes out at −3.48 eV, so neither is given as a value."]}, "run_times": {"this_property": ["Our DFT code, r²SCAN+rVV10 single point with density of states (12 atoms, 54 k-points, 504-point k-mesh for the density of states): 20 s on 16 vCPUs (AMD EPYC)."]}}